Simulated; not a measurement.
{"formula": "InIrSe3", "space_group": "R-3", "property": "infrared spectrum", "method": {"name": "r²SCAN+rVV10, from the harmonic vibrations at Γ and the Born charges, with the response to a field in r²SCAN", "program": "dft", "known_error": "In our tests of r²SCAN on 200 measured infrared and Raman lines of 41 crystals, half of the frequencies were within 1.6% and nine in ten within 7%, soft ones worst, but no intensity was compared with a measurement."}, "notes": ["By symmetry, the optical modes are 4Ag + 4Eg, seen in Raman spectra alone; and 5Au + 5Eu, seen in infrared spectra alone.", "Only a few kinds of bond are examined in naming a mode's motion, so it may also stretch others.", "The lines are at their harmonic, transverse frequencies. Stability away from Γ wasn't calculated. Intensities are areas, averaged over directions and for a mole of the formula as it's written. A relative one has the largest as 100, and is null where symmetry forbids the line. Brackets give the direction of the field that is absorbed. Only the main shares of the kinetic energy are given.", "The values leave out spin–orbit coupling."], "caution": "Some of these results are doubtful; see the notes after them.", "values": {"infrared_active_lines": 10, "strongest_line_cm-1": 223, "its_intensity_km_per_mol": 111, "total_intensity_km_per_mol": 702, "highest_polar_longitudinal_frequency_cm-1": 232, "lines": [{"frequency_cm-1": 53, "symmetry": "Au (∥ c)", "relative_intensity": 44, "raman_active": false, "kinetic_energy": "In 58%, Se 30%"}, {"frequency_cm-1": 60, "symmetry": "Eu (⊥ c)", "relative_intensity": 69, "raman_active": false, "kinetic_energy": "In 76%, Se 16%"}, {"frequency_cm-1": 108, "symmetry": "Ag", "relative_intensity": null, "raman_active": true, "kinetic_energy": "Ir 56%, Se 44%"}, {"frequency_cm-1": 125, "symmetry": "Au (∥ c)", "relative_intensity": 76, "raman_active": false, "kinetic_energy": "In 88%"}, {"frequency_cm-1": 127, "symmetry": "Eu (⊥ c)", "relative_intensity": 97, "raman_active": false, "kinetic_energy": "In 68%, Se 27%"}, {"frequency_cm-1": 141, "symmetry": "Eg", "relative_intensity": null, "raman_active": true, "kinetic_energy": "Se 51%, Ir 49%"}, {"frequency_cm-1": 159, "symmetry": "Eg", "relative_intensity": null, "raman_active": true, "kinetic_energy": "Se 87%"}, {"frequency_cm-1": 172, "symmetry": "Au (∥ c)", "relative_intensity": 72, "raman_active": false, "kinetic_energy": "Se 75%, In 19%"}, {"frequency_cm-1": 174, "symmetry": "Eu (⊥ c)", "relative_intensity": 50, "raman_active": false, "kinetic_energy": "Se 80%", "motion": "stretches Ir–Se"}, {"frequency_cm-1": 185, "symmetry": "Ag", "relative_intensity": null, "raman_active": true, "kinetic_energy": "Se 93%"}, {"frequency_cm-1": 186, "symmetry": "Eg", "relative_intensity": null, "raman_active": true, "kinetic_energy": "Se 88%", "motion": "stretches Ir–Se"}, {"frequency_cm-1": 198, "symmetry": "Eg", "relative_intensity": null, "raman_active": true, "kinetic_energy": "Se 74%, Ir 26%", "motion": "stretches Ir–Se"}, {"frequency_cm-1": 201, "symmetry": "Ag", "relative_intensity": null, "raman_active": true, "kinetic_energy": "Se 70%, Ir 30%", "motion": "stretches Ir–Se"}, {"frequency_cm-1": 206, "symmetry": "Au (∥ c)", "relative_intensity": 33, "raman_active": false, "kinetic_energy": "Se 62%, Ir 34%", "motion": "stretches Ir–Se"}, {"frequency_cm-1": 214, "symmetry": "Ag", "relative_intensity": null, "raman_active": true, "kinetic_energy": "Se 93%", "motion": "stretches Ir–Se"}, {"frequency_cm-1": 216, "symmetry": "Eu (⊥ c)", "relative_intensity": 50, "raman_active": false, "kinetic_energy": "Se 70%, Ir 22%", "motion": "stretches Ir–Se"}, {"frequency_cm-1": 223, "symmetry": "Eu (⊥ c)", "relative_intensity": 100, "raman_active": false, "kinetic_energy": "Se 64%, Ir 20%, In 16%"}, {"frequency_cm-1": 227, "symmetry": "Au (∥ c)", "relative_intensity": 40, "raman_active": false, "kinetic_energy": "Se 79%", "motion": "stretches Ir–Se"}]}, "structure": {"cell": {"a": 6.573, "c": 19.561}, "sites": [["In", "3a", 0, 0, 0], ["In", "3b", 0, 0, 0.5], ["Ir", "6c", 0, 0, 0.1743], ["Se", "18f", 0.0161, 0.3159, 0.9021]], "relaxed_in": "r²SCAN+rVV10", "starting_structure": "a calculated one from the Alexandria database"}, "ground_state": {"method": "r²SCAN+rVV10", "program": "dft", "energy_above_hull_meV_per_atom": 63, "magnetic_order": "none"}, "notes_on_the_results": {"notes": ["The second strongest line, at 127 cm⁻¹, is 97% as strong as the strongest, so a small error could make them change places.", "The Born charges, as means over directions and each element's atoms, are 4.05 for In, −1.28 for Ir and −0.92 for Se. A line's dipole needn't follow from the mean Born charges, since their principal values run from 2.23 to 6.71 for In, from −2.85 to −0.49 for Ir and from −1.99 to −0.16 for Se.", "The remaining notes are on the crystal's structure and ground state.", "In r²SCAN+rVV10, a gap as narrow as this crystal's is often half the real one, or less."]}, "run_times": {"this_property": ["r²SCAN+rVV10 finite-difference Γ-point phonons with their ground state (10 atoms, 100 k-points): 2.3 min on 16 vCPUs (Intel Xeon).", "r²SCAN DFPT permittivity and Born charges with their ground state (10 atoms, 100 k-points, 8×8×8 k-mesh for the density and further k-points of its own for the field's response): 3.4 min on 16 vCPUs (Intel Xeon).", "Together these used 91 vCPU-minutes."]}}